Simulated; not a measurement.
{"formula": "NdAgSn", "space_group": "P6_3mc", "property": "orbital make-up of the electronic states", "method": {"name": "r²SCAN, with Löwdin's projections of the states", "program": "our DFT code", "known_error": "In our tests on 61 crystals, our DFT code and VASP agreed within 0.05 eV on a centre and 1 point on a share nine times in ten, but another choice of orbitals often changes a share by 10 to 60% of itself, and typically moves a centre by 0.1 eV, or by 0.3 for an early metal's d and 0.7 for a metal's p."}, "notes": ["Our DFT code projects the states on free atoms' orbitals, made orthogonal by Löwdin's method, and our own script averages over energy, so counts and shares are approximate.", "A shell's centre is the mean energy of the middle 80% of its filled states, over all its element's atoms, and its marks are the means around their 10% and 90% points. Its count includes its share of the bonds, so a formally empty shell has one too.", "Energies are from the Fermi level, and states are counted down to −12 eV, or −17 for Nd 5d, Sn 5s and Sn 5p. A shell may have gaps between its marks, so its centre is a mean and needn't be a level. Weight in a distant band can pull a mark far out, and the centre too.", "Densities of states are of both spins, and are converged to about 5%, except beside narrow peaks and in dips. Those at the Fermi level are averaged over about 0.1 eV, so beside a steep edge they take in its tail.", "The rest of the states lies in shells that aren't named, such as most elements' outer s, or in no orbital, as between the atoms. Most metals' empty p shells aren't projected on, so their neighbours' counts and shares take in part of that weight.", "The d shell of Nd is wide enough to take in part of the neighbours' states, so its weight in the filled states and at the Fermi level can be too high.", "These states are calculated without spin–orbit coupling, which would split Sn 5p.", "The remaining notes are on the crystal's structure and ground state.", "Nd is calculated as trivalent, with its 4f electrons held in the core, so their moment and levels are left out. Its PAW file is pslibrary's, regenerated with an added f projector that was set by agreement with VASP.", "The ground state's values with spin–orbit coupling are our DFT code's without it, plus the changes that VASP finds in r²SCAN, since our DFT code can't add it with our PAW files that hold 4f electrons in the core."], "structure": {"cell": {"a": 4.78, "c": 7.69}, "sites": [["Nd", "2a", 0, 0, 0], ["Ag", "2b", "1/3", "2/3", 0.1952], ["Sn", "2b", "1/3", "2/3", 0.7799]], "relaxed_in": "r²SCAN", "starting_structure": "a calculated one from the Materials Project"}, "values": {"filled_shells": {"Nd 5d": {"electrons_per_atom": 2.2, "centre_eV": -2.39, "lower_mark_eV": -6.6, "upper_mark_eV": -0.8}, "Ag 4d": {"electrons_per_atom": 9.7, "centre_eV": -5.33, "lower_mark_eV": -5.7, "upper_mark_eV": -4.6}, "Sn 5s": {"electrons_per_atom": 1.4, "centre_eV": -7.75, "lower_mark_eV": -8.5, "upper_mark_eV": -3.9}, "Sn 5p": {"electrons_per_atom": 3.2, "centre_eV": -2.28, "lower_mark_eV": -5.1, "upper_mark_eV": -1.0}}, "states_at_the_fermi_level_per_eV_per_atom": 0.13, "mean_states_per_eV_per_atom_in_ranges_from_the_fermi_level": {"−1.5 to 0 eV": 0.53, "−0.3 to 0 eV": 0.06, "0 to 0.3 eV": 0.3, "0 to 1.5 eV": 0.49}, "shares_at_the_fermi_level_percent": {"Nd 5d": 68, "Sn 5p": 19, "Ag 4d": 6, "the rest": 7}, "states_at_the_fermi_level_per_eV_per_atom_of_its_element": {"Nd 5d": 0.26, "Ag 4d": 0.023, "Sn 5s": 0.002, "Sn 5p": 0.072}}, "ground_state": {"method": "r²SCAN", "program": "our DFT code", "energy_above_hull_meV_per_atom": 0, "magnetic_order_without_4f_moments": "none"}, "notes_on_the_results": {"notes": ["Within 1.5 eV of the Fermi level the density of states, per eV and atom and averaged over about 0.1 eV, is highest (1.36) at −1.25 eV. It stays above half of that from −1.53 to −0.98 eV, which reaches beyond those 1.5 eV. Within 1.5 eV of the Fermi level it is lowest (0.053) at −0.15 eV."]}, "run_times": {"this_property": ["Our DFT code, r²SCAN single point with density of states (6 atoms, 405 k-points, 2,304-point k-mesh for the density of states): 54 s on 4 vCPUs (AMD EPYC)."]}}